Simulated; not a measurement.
{"material": "amorphous SiO₂/largely crystalline HfO₂ with an oxide layer of 75% Nb and 25% Ca", "family": "dipole layers between amorphous silica and largely crystalline hafnia", "design": {"dopant": "Ca", "codopant": "Nb", "share": 75}, "added_cations_1e14_per_cm2": {"Ca": 1.81, "Nb": 5.44}, "method": "Learned potentials made this structure. NEP89 quenched the two films, and PET-MAD relaxed them, and then, with every mass set to 25 u, melted the middle of the stack at 5000 K, held it at 3200 K for 4.5 ps, cooled it to 1400 K in 9 ps and then to 100 K, and relaxed it. r²SCAN at 500 eV (PAW, Γ point, dipole correction) then relaxed it for up to 12 steps, towards 0.12 eV/Å. Atoms tagged 0 stayed where the potentials put them, and those tagged 2 moved as one body. The undoped stacks' and crystalline oxides' values were calculated beforehand in the DFT code, with the same PAW files. A threshold shift is the vacuum step of a blank, which is the same stack with a layer of HfO₂, less this stack's.", "check_against_measurements": "This method missed its check: for six elements, differences between mean shifts were 0.32 V off, where 0.25 was allowed and predicting no change gives 0.44. That supports a large change's direction, and not its size. The other quantities are unchecked. No measured shift was compared for Ca. No measured shift was compared for Nb.", "limits": "There is no silicon channel, gate metal or fixed charge, and the layer was put at the interface by hand. The potentials have no explicit long-range electrostatics. PET-MAD's energies favour large dipoles more than r²SCAN's do, so it probably exaggerates differences between layers. The slab's free faces can set its gap. The melt's height is fixed by an assumed volume for each oxide, which the added thickness mostly repeats.", "note": "This is one small glass. Its step scatters from glass to glass by 0.6 to 1.2 V, depending on the layer, so only the mean of many is a prediction. A state's shares are as the DFT code divides it among the atoms, and another division would give other shares.", "zero_of_the_shifts": "The blank only adds HfO₂ to HfO₂, which should shift nothing, yet its vacuum step lies 0.26 ± 0.05 V from that of the stack with no layer, for an unknown cause. So the zero of these shifts is unsure by about that much, and those from the blank were mostly more negative than the measured ones.", "threshold_shift_of_all_cells_V": {"mean": -0.289, "standard_error": 0.073, "cells": 126, "mean_from_the_stack_with_no_layer": -0.029}, "r2SCAN": {"vacuum_step_hafnia_less_silica_eV": -0.554, "slab_gap_eV": 3.203, "highest_filled_state_shares": {"O": 0.93, "Si": 0.07, "Hf": 0.0, "Nb": 0.0, "Ca": 0.0}, "lowest_empty_state_shares": {"O": 0.32, "Si": 0.0, "Hf": 0.06, "Nb": 0.61, "Ca": 0.01}, "threshold_shift_V": -1.304, "largest_force_left_eV_per_angstrom": 0.684, "dopants": {"Ca": {"effective_coordination_number": 5.06, "oxygen_bond_angstrom": 2.334, "share_of_its_oxygens_on_Si": 0.0, "share_of_its_oxygens_on_Hf": 0.56}, "Nb": {"effective_coordination_number": 4.4, "oxygen_bond_angstrom": 1.906, "share_of_its_oxygens_on_Si": 0.23, "share_of_its_oxygens_on_Hf": 0.54}}, "Si_O_Si_bridges": 43, "oxygens_on_one_Si": 9, "O_O_bonds": 0}, "structure_from_the_learned_potentials": {"cell_angstrom": [10.5, 10.5, 30.0], "elements": "O O Si O Si O O O O O Si Si O O O O O O O Si O O Si O O O O O Si O O O O Si O Si O Si O O Si O O O Si O O O Si O Si Si Si Si Si O O O O O O O O O Si Si Si Si O Si O Si Hf O O O Hf Hf O O O O O O Hf Hf O O O O O O O O O O O O O O O Hf Hf O O Hf Hf O O Hf Hf O O O Hf O O Hf Hf Hf O Hf O O O O O Hf O O Hf Hf O Hf O O O O Hf Hf O O Hf Hf Nb Nb Nb O O O Nb Nb O O O O O Nb O O O O O O O O O Ca Ca", "tags": "0001001101111000001110110011010100000101011001001011111111001111100000001122122121212221211112212222221121111222212211221121211222112111121211121111111111111111111111111", "positions_angstrom": [[3.497, 2.172, 6.462], [4.709, 10.22, 8.788], [0.591, 2.062, 8.823], [7.457, 2.594, 9.497], [2.102, 1.363, 6.472], [1.678, 7.81, 5.364], [0.6, 2.147, 10.434], [6.214, 6.599, 15.672], [9.574, 1.588, 8.48], [8.491, 0.39, 10.642], [6.138, 3.468, 9.422], [9.954, 5.38, 11.986], [5.488, 3.789, 10.822], [1.025, 2.388, 5.806], [9.637, 4.157, 6.554], [4.038, 8.484, 6.016], [7.383, 0.137, 8.431], [5.687, 0.768, 6.622], [4.723, 8.51, 10.83], [4.896, 4.991, 11.758], [10.214, 6.03, 10.509], [10.448, 8.305, 9.097], [4.356, 0.821, 9.942], [8.554, 6.258, 12.425], [1.365, 6.654, 7.744], [8.922, 6.267, 8.175], [8.184, 7.688, 10.295], [2.33, 7.749, 10.013], [2.509, 8.99, 6.122], [7.283, 0.654, 12.991], [2.26, 10.498, 5.596], [2.981, 1.006, 10.557], [4.19, 7.248, 8.392], [8.236, 1.189, 9.299], [9.948, 6.637, 5.829], [6.011, 10.142, 7.763], [7.526, 5.428, 6.135], [3.906, 7.404, 9.974], [5.747, 3.474, 6.536], [4.362, 0.982, 16.686], [4.978, 2.168, 7.076], [0.502, 5.587, 13.156], [9.696, 3.768, 11.88], [4.911, 2.234, 8.719], [9.001, 5.64, 6.683], [4.964, 9.933, 13.039], [5.216, 6.1, 6.496], [1.629, 1.094, 8.02], [0.119, 2.405, 11.94], [0.963, 3.523, 8.183], [5.085, 8.461, 12.409], [9.452, 7.056, 9.477], [5.712, 0.789, 12.594], [1.298, 1.855, 14.559], [8.098, 7.779, 11.909], [4.302, 6.022, 10.685], [6.034, 5.377, 12.807], [1.324, 2.461, 13.023], [6.573, 4.87, 8.589], [2.074, 9.091, 7.674], [9.813, 1.16, 12.627], [5.63, 0.966, 10.982], [6.038, 6.122, 18.467], [3.626, 4.414, 12.599], [8.632, 0.167, 12.22], [6.244, 4.941, 6.982], [4.938, 7.596, 7.024], [1.471, 7.997, 8.67], [6.199, 8.6, 7.296], [1.042, 6.544, 6.145], [1.518, 5.007, 5.861], [0.704, 3.779, 6.581], [9.73, 3.833, 20.506], [9.158, 9.851, 18.859], [6.332, 6.539, 22.821], [9.832, 4.016, 22.631], [6.237, 9.46, 20.371], [8.082, 5.424, 23.113], [8.077, 9.303, 24.567], [1.12, 2.871, 20.863], [6.332, 4.015, 22.629], [3.468, 8.725, 16.146], [2.831, 6.539, 22.823], [0.142, 4.328, 16.13], [4.581, 5.425, 23.113], [1.08, 0.176, 23.099], [8.084, 6.864, 24.633], [2.637, 4.871, 18.662], [9.83, 1.296, 22.813], [4.932, 7.91, 20.583], [4.593, 5.188, 20.965], [8.141, 2.695, 20.45], [1.162, 10.215, 20.852], [4.579, 9.304, 24.571], [4.581, 6.863, 24.636], [1.074, 5.401, 20.877], [6.328, 9.267, 22.618], [4.579, 4.05, 24.582], [9.831, 6.542, 22.811], [4.579, 1.608, 24.628], [9.832, 9.27, 22.616], [6.332, 8.014, 24.204], [1.086, 6.156, 18.848], [6.351, 0.667, 19.074], [2.831, 9.265, 22.617], [8.258, 1.265, 19.186], [4.669, 1.543, 18.563], [5.454, 3.157, 17.899], [7.644, 7.9, 20.623], [1.08, 5.424, 23.112], [9.832, 8.012, 24.198], [1.082, 4.05, 24.584], [1.08, 1.608, 24.63], [8.107, 5.305, 20.96], [2.831, 8.013, 24.204], [2.83, 1.291, 22.812], [10.441, 1.892, 15.416], [3.091, 8.994, 20.432], [9.831, 2.758, 24.211], [6.331, 2.757, 24.21], [10.29, 4.418, 18.644], [2.589, 10.492, 16.66], [8.08, 4.05, 24.586], [2.992, 10.39, 18.821], [2.829, 4.015, 22.628], [4.563, 10.463, 20.96], [10.399, 7.748, 19.401], [4.579, 0.175, 23.097], [1.076, 6.863, 24.633], [6.33, 1.291, 22.815], [6.318, 6.206, 20.413], [2.814, 4.178, 20.535], [8.081, 1.608, 24.632], [1.545, 1.325, 19.638], [6.222, 8.787, 18.362], [2.672, 5.894, 15.45], [8.069, 10.474, 20.98], [1.08, 9.303, 24.57], [0.362, 6.018, 15.144], [8.081, 0.178, 23.098], [0.496, 6.966, 17.008], [3.347, 2.367, 19.846], [9.386, 8.85, 20.632], [2.831, 2.757, 24.207], [9.847, 8.551, 17.489], [3.87, 3.323, 14.107], [2.946, 7.584, 14.799], [5.067, 1.953, 13.522], [8.906, 6.428, 14.948], [8.503, 6.908, 18.009], [6.983, 7.516, 17.3], [7.282, 5.688, 14.348], [4.948, 4.083, 15.273], [8.924, 9.075, 12.448], [1.563, 1.808, 17.553], [7.589, 4.04, 14.848], [6.625, 7.955, 12.54], [10.348, 2.801, 17.173], [10.189, 1.92, 19.114], [8.336, 8.837, 16.428], [4.084, 7.516, 13.229], [0.714, 9.684, 17.029], [2.389, 2.984, 15.154], [1.215, 7.886, 14.462], [2.473, 7.52, 19.368], [8.504, 2.214, 17.301], [2.078, 0.474, 14.77], [6.526, 2.432, 16.054], [4.407, 5.064, 17.289]]}, "structure_after_r2SCAN": {"cell_angstrom": [10.5, 10.5, 30.0], "elements": "O O Si O Si O O O O O Si Si O O O O O O O Si O O Si O O O O O Si O O O O Si O Si O Si O O Si O O O Si O O O Si O Si Si Si Si Si O O O O O O O O O Si Si Si Si O Si O Si Hf O O O Hf Hf O O O O O O Hf Hf O O O O O O O O O O O O O O O Hf Hf O O Hf Hf O O Hf Hf O O O Hf O O Hf Hf Hf O Hf O O O O O Hf O O Hf Hf O Hf O O O O Hf Hf O O Hf Hf Nb Nb Nb O O O Nb Nb O O O O O Nb O O O O O O O O O Ca Ca", "tags": "0001001101111000001110110011010100000101011001001011111111001111100000001122122121212221211112212222221121111222212211221121211222112111121211121111111111111111111111111", "positions_angstrom": [[3.497, 2.172, 6.462], [4.709, 10.22, 8.788], [0.591, 2.062, 8.823], [7.459, 2.592, 9.483], [2.102, 1.363, 6.472], [1.678, 7.81, 5.364], [0.57, 2.206, 10.427], [6.14, 7.007, 15.613], [9.574, 1.588, 8.48], [8.538, 0.397, 10.626], [6.151, 3.475, 9.433], [9.864, 5.447, 11.97], [5.572, 3.827, 10.846], [1.025, 2.388, 5.806], [9.637, 4.157, 6.554], [4.038, 8.484, 6.016], [7.383, 0.137, 8.431], [5.687, 0.768, 6.622], [4.795, 8.372, 10.803], [4.846, 4.933, 11.812], [10.183, 6.085, 10.503], [10.448, 8.305, 9.097], [4.369, 0.837, 9.943], [8.47, 6.326, 12.358], [1.365, 6.654, 7.744], [8.922, 6.267, 8.175], [8.154, 7.757, 10.247], [2.331, 7.757, 10.01], [2.509, 8.99, 6.122], [7.322, 0.575, 12.95], [2.26, 10.498, 5.596], [2.973, 1.036, 10.503], [4.19, 7.248, 8.392], [8.236, 1.189, 9.299], [9.948, 6.637, 5.829], [6.011, 10.142, 7.763], [7.526, 5.428, 6.135], [3.883, 7.309, 9.987], [5.747, 3.474, 6.536], [4.278, 1.777, 16.515], [4.978, 2.168, 7.076], [0.369, 5.742, 13.156], [9.531, 3.859, 11.787], [4.911, 2.234, 8.719], [9.001, 5.64, 6.683], [4.92, 9.971, 12.957], [5.216, 6.1, 6.496], [1.629, 1.094, 8.02], [0.013, 2.538, 11.891], [0.963, 3.523, 8.183], [5.102, 8.481, 12.387], [9.428, 7.088, 9.465], [5.75, 0.818, 12.621], [1.203, 2.583, 14.537], [8.114, 7.865, 11.862], [4.097, 5.895, 10.73], [5.946, 5.579, 12.774], [1.15, 2.901, 12.951], [6.573, 4.87, 8.589], [2.074, 9.091, 7.674], [9.829, 1.239, 12.614], [5.624, 1.016, 10.996], [6.03, 6.708, 18.37], [3.763, 4.114, 12.694], [8.698, 0.187, 12.203], [6.244, 4.941, 6.982], [4.938, 7.596, 7.024], [1.471, 7.997, 8.67], [6.199, 8.6, 7.296], [1.042, 6.544, 6.145], [1.518, 5.007, 5.861], [0.704, 3.779, 6.581], [9.717, 4.515, 20.417], [9.165, 10.488, 18.73], [6.344, 7.224, 22.703], [9.844, 4.701, 22.514], [6.243, 10.094, 20.242], [8.094, 6.109, 22.996], [8.09, 9.988, 24.449], [1.147, 3.558, 20.759], [6.344, 4.7, 22.512], [3.431, 9.393, 15.96], [2.844, 7.223, 22.705], [-0.021, 4.913, 16.047], [4.593, 6.11, 22.995], [1.092, 0.861, 22.981], [8.097, 7.549, 24.516], [2.684, 5.568, 18.558], [9.843, 1.98, 22.695], [4.932, 8.567, 20.473], [4.604, 5.86, 20.859], [8.128, 3.372, 20.379], [1.198, 10.883, 20.733], [4.591, 9.989, 24.453], [4.594, 7.548, 24.518], [1.093, 6.092, 20.747], [6.341, 9.952, 22.5], [4.592, 4.735, 24.464], [9.844, 7.226, 22.694], [4.592, 2.293, 24.51], [9.844, 9.955, 22.498], [6.344, 8.698, 24.086], [1.113, 6.825, 18.711], [6.372, 1.241, 18.884], [2.844, 9.95, 22.499], [8.248, 1.918, 19.148], [4.69, 2.184, 18.46], [5.579, 3.737, 17.846], [7.653, 8.559, 20.511], [1.092, 6.109, 22.994], [9.844, 8.697, 24.08], [1.094, 4.735, 24.466], [1.093, 2.292, 24.512], [8.142, 5.982, 20.836], [2.844, 8.698, 24.086], [2.843, 1.976, 22.694], [10.372, 2.413, 15.391], [3.098, 9.661, 20.333], [9.844, 3.442, 24.093], [6.343, 3.442, 24.092], [10.326, 5.044, 18.551], [2.569, 11.083, 16.592], [8.092, 4.735, 24.468], [3.004, 11.047, 18.668], [2.842, 4.699, 22.51], [4.578, 11.141, 20.81], [10.393, 8.394, 19.27], [4.592, 0.86, 22.98], [1.089, 7.548, 24.516], [6.343, 1.976, 22.697], [6.322, 6.852, 20.309], [2.829, 4.858, 20.42], [8.093, 2.293, 24.514], [1.562, 2.012, 19.558], [6.198, 9.352, 18.224], [2.696, 6.514, 15.655], [8.08, 11.13, 20.858], [1.092, 9.988, 24.452], [0.221, 6.563, 15.02], [8.093, 0.863, 22.98], [0.408, 7.575, 16.868], [3.374, 3.054, 19.707], [9.392, 9.493, 20.514], [2.843, 3.442, 24.09], [9.803, 9.187, 17.362], [3.854, 3.19, 14.349], [2.952, 8.042, 14.761], [5.248, 1.949, 13.644], [8.79, 6.975, 14.794], [8.476, 7.532, 17.927], [6.953, 8.067, 17.176], [7.183, 6.082, 14.27], [4.933, 4.264, 15.236], [9.031, 9.097, 12.392], [1.528, 2.439, 17.478], [7.619, 4.49, 14.828], [6.679, 8.088, 12.573], [10.309, 3.424, 17.144], [10.18, 2.545, 19.083], [8.293, 9.403, 16.289], [4.106, 7.587, 13.262], [0.684, 10.282, 16.772], [2.174, 3.819, 15.05], [1.243, 8.252, 14.207], [2.45, 8.244, 19.228], [8.495, 2.817, 17.265], [2.349, 1.405, 14.696], [6.631, 2.831, 15.981], [4.46, 5.584, 17.129]]}, "run_times": ["melt and quench of 2 cells with the learned potential PET-MAD, 64 runs (169 atoms): 3,051 to 6,367 s each on 4 vCPUs (AMD EPYC).", "r²SCAN relaxation, 128 runs (169 atoms): 98 to 828 s each on 16 vCPUs (AMD EPYC, Intel Xeon).", "HSE06 single point, 3 runs (169 atoms): 492 to 898 s each on 16 vCPUs (AMD EPYC, Intel Xeon)."]}